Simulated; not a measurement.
{"formula": "Hf3RuPd2", "space_group": "P4/mmm", "property": "orbital make-up of the electronic states", "method": {"name": "r²SCAN, with Löwdin's projections of the states", "program": "our DFT code", "known_error": "In our tests on 61 crystals, our DFT code and VASP agreed within 0.05 eV on a centre and 1 point on a share nine times in ten, but another choice of orbitals often changes a share by 10 to 60% of itself, and typically moves a centre by 0.1 eV, or by 0.3 for an early metal's d and 0.7 for a metal's p."}, "notes": ["Our DFT code projects the states on free atoms' orbitals, made orthogonal by Löwdin's method, and our own script averages over energy, so counts and shares are approximate.", "A shell's centre is the mean energy of the middle 80% of its filled states, over all its element's atoms, and its marks are the means around their 10% and 90% points. Its count includes its share of the bonds, so a formally empty shell has one too.", "Energies are from the Fermi level, and states are counted down to −12 eV, or −17 for Hf 5d. A shell may have gaps between its marks, so its centre is a mean and needn't be a level. Weight in a distant band can pull a mark far out, and the centre too.", "Densities of states are of both spins, and are converged to about 5%, except beside narrow peaks and in dips. Those at the Fermi level are averaged over about 0.1 eV, so beside a steep edge they take in its tail.", "The rest of the states lies in shells that aren't named, such as most elements' outer s, or in no orbital, as between the atoms. Most metals' empty p shells aren't projected on, so their neighbours' counts and shares take in part of that weight.", "These states are calculated without spin–orbit coupling, which would split Hf 5d."], "caution": "The crystal's structure or ground state is in some doubt; see the notes after the results.", "values": {"filled_shells": {"Hf 5d": {"electrons_per_atom": 2.9, "centre_eV": -2.89, "lower_mark_eV": -5.2, "upper_mark_eV": -0.4}, "Ru 4d": {"electrons_per_atom": 7.3, "centre_eV": -3.05, "lower_mark_eV": -4.7, "upper_mark_eV": -1.9}, "Pd 4d": {"electrons_per_atom": 9.2, "centre_eV": -4.06, "lower_mark_eV": -5.2, "upper_mark_eV": -2.4}}, "states_at_the_fermi_level_per_eV_per_atom": 0.56, "mean_states_per_eV_per_atom_in_ranges_from_the_fermi_level": {"−1.5 to 0 eV": 0.51, "−0.3 to 0 eV": 0.58, "0 to 0.3 eV": 0.59, "0 to 1.5 eV": 0.95}, "shares_at_the_fermi_level_percent": {"Hf 5d": 60, "Pd 4d": 12, "Ru 4d": 9, "the rest": 18}, "states_at_the_fermi_level_per_eV_per_atom_of_its_element": {"Hf 5d": 0.68, "Ru 4d": 0.3, "Pd 4d": 0.21}}, "structure": {"cell": {"a": 3.215, "c": 10.273}, "sites": [["Hf", "1a", 0, 0, 0], ["Hf", "2g", 0, 0, 0.3409], ["Ru", "1d", 0.5, 0.5, 0.5], ["Pd", "2h", 0.5, 0.5, 0.1805]], "relaxed_in": "r²SCAN", "starting_structure": "a calculated one from the Alexandria database"}, "ground_state": {"method": "r²SCAN", "program": "our DFT code", "energy_above_hull_meV_per_atom": 55, "magnetic_order": "antiferromagnetic", "kind_of_order_is_decided_in_this_method": false}, "notes_on_the_results": {"notes": ["Within 1.5 eV of the Fermi level the density of states, per eV and atom and averaged over about 0.1 eV, is highest (1.18) at +0.65 eV. Within 1.5 eV of the Fermi level it is lowest (0.34) at −1.45 eV.", "The remaining notes are on the crystal's structure and ground state.", "The magnetic order is undecided, since the lowest states are too close to rank with confidence. DFT often gives a metal weak moments that the real one lacks, so this one's may not be real."]}, "run_times": {"this_property": ["Our DFT code, r²SCAN single point with density of states (12 atoms, 363 k-points, 1,600-point k-mesh for the density of states, spin-polarised): 55 s on 16 vCPUs (AMD EPYC)."]}}